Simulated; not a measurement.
{"formula": "CuAg3Au4", "space_group": "I4/mmm", "property": "plasma frequency and Fermi velocity", "method": {"name": "r²SCAN", "program": "The DFT code and BoltzTraP2 26.3.1", "known_error": "In our tests on 28 metals, its plasma frequencies missed the measured ones by 13% in the median and were mostly too high, most of all in the magnets Fe and FeSn, at 1.7 and 2.6 times the measured."}, "notes": ["BoltzTraP2 interpolated the bands from 2397 irreducible k-points. The sums over the Fermi surface are at 300 K, without spin–orbit coupling. The plasma frequency is Drude's, unscreened. All electrons are taken to have one mean free path λ, which isn't calculated. Correlations that make electrons heavier are left out."], "values": {"plasma_frequency_eV": 8.34, "rms_fermi_velocity_1e5_m_per_s": 12.9, "resistivity_times_mean_free_path_1e-16_ohm_m2": 9.46, "lowest_plasma_frequency_eV": 8.06, "highest_plasma_frequency_eV": 8.47, "resistivity_times_mean_free_path_along_best_axis_1e-16_ohm_m2": 9.03, "resistivity_times_mean_free_path_along_worst_axis_1e-16_ohm_m2": 10.5}, "structure": {"cell": {"a": 4.06, "c": 16.197}, "sites": [["Cu", "2a", 0, 0, 0], ["Ag", "2b", 0, 0, 0.5], ["Ag", "4e", 0, 0, 0.2502], ["Au", "8g", 0, 0.5, 0.1202]], "relaxed_in": "r²SCAN", "starting_structure": "a calculated one from the Alexandria database"}, "ground_state": {"method": "r²SCAN", "program": "dft", "energy_above_hull_meV_per_atom": 23, "magnetic_order": "none"}, "notes_on_the_results": {"notes": ["The plasma frequency is 8.47 eV in the ab plane and 8.06 along c, with a root mean square of 8.34. On their own k-mesh, these sums have 0.27 states per eV and atom at the Fermi level.", "The resistivity times λ is 9.03 × 10⁻¹⁶ Ω m² in the ab plane and 10.5 along c, with a harmonic mean of 9.46."]}, "run_times": {"this_property": ["r²SCAN single point with band energies, 2 runs (8 atoms, 400 k-points): 19 s (bands at 60 k-points) and 22 s (bands at 157 k-points) on 4 vCPUs (AMD EPYC).", "r²SCAN single point with band energies, 9 runs (8 atoms, 400 k-points): from 15 s (bands at 320 k-points) to 19 s (bands at 918 k-points) on 16 vCPUs (AMD EPYC), summing to 2.5 min.", "BoltzTraP2, band interpolation and Boltzmann transport, 5 runs (8 atoms, 6 bands): from 11 s (157 irreducible k-points) to 63 s (2,397 irreducible k-points) on 4 vCPUs (AMD EPYC), summing to 1.9 min.", "Together these used 50 vCPU-minutes."]}}